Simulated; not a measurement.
{"formula": "SrIr2In9", "space_group": "P6/mmm", "property": "Mössbauer parameters", "of": {"nucleus": "193Ir"}, "method": {"name": "r²SCAN", "program": "our DFT code", "known_error": "In our tests its isomer shifts missed 7 measured ones by 0.12 mm/s on average, of a range of 2.5, but none was in an alloy."}, "notes": ["The parameters are for atoms at rest. They are calculated with harder PAW data than usual. Velocities are for the γ ray of 73 keV. The splitting has the sign of eQVzz, for the ground level's tabulated quadrupole moment Q of +751 mb (Stone, IAEA, INDC(NDS)-0833, 2021).", "The isomer shift is against Ir metal, from the density at the nucleus by a straight line that is fitted to the measured shifts of 7 sites. So few sites make the known error itself unsure, and five of them are complex ions, which we calculated in salts of our own choice. We have compared this nucleus's splitting with measurement in only one oxide, where they agreed.", "Spin–orbit coupling is left out, which can move the gradients at and beside Ir and In. In our tests it moved some heavy elements' by next to nothing, and Bi's in Bi₂Se₃ by over half.", "In our repeats, our DFT code's and VASP's largest splittings of this nucleus differed by over a quarter in 8 of 34 crystals."], "caution": "Some of these results are doubtful; see the notes after them.", "values": {"sites": {"Ir": {"isomer_shift_mm_per_s": -0.51}}}, "structure": {"cell": {"a": 8.928, "c": 4.255}, "sites": [["Sr", "1a", 0, 0, 0], ["Ir", "2c", "1/3", "2/3", 0], ["In", "3f", 0.5, 0, 0], ["In", "6m", 0.2055, 0.411, 0.5]], "relaxed_in": "r²SCAN", "starting_structure": "a calculated one from the Alexandria database"}, "ground_state": {"method": "r²SCAN", "program": "our DFT code", "energy_above_hull_meV_per_atom": 8, "magnetic_order": "none"}, "notes_on_the_results": {"notes": ["At Ir, a coarser mesh of k-points changes the quadrupole splitting by 0.09 mm/s.", "So its gradient, in 10²¹ V/m², isn't given as a value: Vzz = +1.35 along c and η = 0.", "By Löwdin's projections, Ir's d orbitals hold 8.20 electrons, and dxy + dx²−y² − (dxz + dyz)/2 − dz² is −0.13, with z along the axis of Vzz. These counts move charge from anions to cations, so they compare only between sites with like neighbours, and to about 0.03 electron. A positive imbalance makes Vzz more positive, but uneven p orbitals, which aren't counted, often outweigh it."]}, "run_times": {"this_property": ["Our DFT code, r²SCAN single point with electric field gradients (12 atoms, 735 k-points, 800 eV cutoff): 44 s on 16 vCPUs (Intel Xeon).", "Our DFT code, r²SCAN single point with electric field gradients (12 atoms, 432 k-points, 800 eV cutoff): 2.5 min on 4 vCPUs (Intel Xeon).", "Our DFT code, r²SCAN single point (12 atoms, 432 k-points): 37 s on 4 vCPUs (Intel Xeon).", "Together these used 24 vCPU-minutes."]}}